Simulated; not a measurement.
{"formula": "Ba3Ag11", "space_group": "Immm", "property": "optical response and colour of a metal", "method": {"name": "r²SCAN", "program": "dft", "known_error": "In our tests on 21 metals, its reflectance near 633 nm missed the measured one by 4 percentage points in the median, but by 19 to 28 in copper, TiN and AuAl₂, and in an earlier test by 38 in VN."}, "notes": ["The spectrum is that of independent particles, without local fields or spin–orbit coupling. The free electrons' damping isn't calculated, but taken as 0.1 eV. The transitions between bands are smeared by 0.1 eV, and their lifetimes, which would smooth peaks and dips, are left out.", "A reflectance is a flat surface's at normal incidence, and the colour is that of its mirror reflection in daylight. They and ε are means over polarisations. The film is free-standing and has that mean ε, and the sunlight is AM1.5G. The sphere is far smaller than the wavelength, and a value for a range is a mean over photon energy.", "r²SCAN puts the filled d bands of Ag too high, so any transitions from them begin too low, in a true metal by some tenths of an eV.", "The lowest plasmon is taken as the first energy at which ε₁ rises through zero with an ε₂ under 2, or under 5 if that zero is sharp. The strongest peak of energy loss can lie far higher."], "structure": {"cell": {"a": 4.757, "b": 10.166, "c": 14.067}, "sites": [["Ba", "2a", 0, 0, 0], ["Ba", "4i", 0, 0, 0.3072], ["Ag", "2d", 0.5, 0, 0.5], ["Ag", "4h", 0, 0.2103, 0.5], ["Ag", "8l", 0, 0.2791, 0.1205], ["Ag", "8l", 0, 0.3543, 0.3262]], "relaxed_in": "r²SCAN", "starting_structure": "a calculated one from the Alexandria database"}, "values": {"unscreened_plasma_energy_of_free_electrons_eV": 4.03, "least_unscreened_plasma_energy_over_polarisations_eV": 3.5, "polarisation_of_plasmon_and_onset": "along a", "lowest_plasmon_eV": 7.63, "interband_onset_eV": null, "reflectance_percent": {"450 nm": 58, "550 nm": 60, "633 nm": 63, "650 nm": 65}, "permittivity_at_633_nm": {"ε1": -8.4, "ε2": 11}, "interband_ε2": {"0.5 eV": 51, "0.75 eV": 47, "1 eV": 36, "1.25 eV": 25, "1.5 eV": 19, "2 eV": 11, "3 eV": 4.6, "5 eV": 4.5}, "plasmonic_quality_−ε1/ε2_at_633_nm": 0.75, "colour_CIELAB": {"L*": 82, "a*": 0, "b*": 2, "C*": 2}, "sunlight_absorbed_by_an_opaque_piece_percent": 35, "daylight_through_a_10_nm_film_percent": 38, "width_of_hyperbolic_range_eV": 0.0, "absorption_of_a_small_sphere_in_water_um2_per_um3": {"400 to 700 nm": 34, "700 to 1350 nm": 5.4}, "mean_interband_ε2_from_800_to_2500_nm": 35}, "ground_state": {"method": "r²SCAN", "program": "dft", "energy_above_hull_meV_per_atom": 21, "magnetic_order": "none"}, "notes_on_the_results": {"notes": ["The free electrons' plasma energy is 4.03 eV (4.7 along a, 3.5 along b and 3.8 along c). The plasmon is given for light polarised along a, where the crystal conducts best. That polarisation's ε₁ first rises through zero at 3.98 eV, but with an ε₂ of 3.2 that is too damped to count as a plasmon. With such a loss a zero counts only if its width is under a fifth of its energy, and this one's width is 2.22 eV. The lowest zero that is sharp, or has little loss, is the plasmon at 7.63 eV. By axis, the lowest plasmons are: 7.63 eV (a zero at 3.98 eV is too damped) along a, 7.98 eV (a zero at 3.84 eV is too damped) along b and 7.61 eV (a zero at 4.04 eV is too damped) along c.", "Up to 8 eV, the mean ε₂ of the transitions between bands has a local peak of 4.5 at 5.0 eV. For light polarised along a, the ε₂ of the transitions between bands is already over 1 at 0.3 eV, the lowest energy that is looked at, so no onset is given. A clear window, in which it stays under 1 just above the plasmon, is looked for only where the plasmon lies under 5 eV.", "At 633 nm, depending on the polarisation, it reflects 64% along a, 61% along b and 66% along c, a contrast of 5 points.", "Between 0.5 and 5 eV, a small sphere of it in water absorbs with its most prominent peak at 3.22 eV, where its cross-section for each volume is 93 μm² per μm³ and ε is −3.1 + 2.8i for the polarisation that absorbs most. The sphere's plasmon needs ε₁ near −3.5 and a small ε₂.", "From 5.05 eV to 5.56 eV, ε₁ is negative for one polarisation and positive for another, and that is the widest of several such stretches. But to count as hyperbolic it has to be larger in size than ε₂ in both, and no such range is 0.05 eV wide. Within that stretch it comes nearest at 5.45 eV, where ε is 0.18 + 4.2i along a, 0.25 + 5.0i along b and −0.19 + 4.2i along c."]}, "run_times": {"this_property": ["r²SCAN single point with independent-particle optics (14 atoms, 189 k-points, 232 bands, k·p interpolation between the k-points): 3.9 min on 4 vCPUs (AMD EPYC)."]}}